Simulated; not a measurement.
{"material": "amorphous SiO₂/largely crystalline HfO₂ with an oxide layer of 75% Mo and 25% Dy", "family": "dipole layers between amorphous silica and largely crystalline hafnia", "design": {"dopant": "Mo", "codopant": "Dy", "share": 25}, "added_cations_1e14_per_cm2": {"Dy": 1.81, "Mo": 5.44}, "method": "Learned potentials made this structure. NEP89 quenched the two films, and PET-MAD relaxed them, and then, with every mass set to 25 u, melted the middle of the stack at 5000 K, held it at 3200 K for 4.5 ps, cooled it to 1400 K in 9 ps and then to 100 K, and relaxed it. r²SCAN in our DFT code at 500 eV (PAW, Γ point, dipole correction) then relaxed it for up to 12 steps, towards 0.12 eV/Å. Atoms tagged 0 stayed where the potentials put them, and those tagged 2 moved as one body. The undoped stacks' and crystalline oxides' values were calculated beforehand in our DFT code, with the same PAW files. A threshold shift is the vacuum step of a blank, which is the same stack with a layer of HfO₂, less this stack's. The learned potential is poor for open 4f shells, so it melted Y in place of Dy, and only the DFT relaxation tells the two apart. There Dy is trivalent, with its 4f electrons held in the core, so their levels are left out of the gap.", "check_against_measurements": "This method missed its check: for six elements, differences between mean shifts were 0.32 V off, where 0.25 was allowed and predicting no change gives 0.44. That supports a large change's direction, and not its size. The other quantities are unchecked. Measured with Dy alone, in other stacks: about −0.25 V from a 1 nm cap, of which an unknown share reached the interface (Van Elshocht et al., Journal of Vacuum Science and Technology B 27, 209, 2009). No measured shift was compared for Mo.", "limits": "There is no silicon channel, gate metal or fixed charge, and the layer was put at the interface by hand. The potentials have no explicit long-range electrostatics. PET-MAD's energies favour large dipoles more than r²SCAN's do, so it probably exaggerates differences between layers. The slab's free faces can set its gap. The melt's height is fixed by an assumed volume for each oxide, which the added thickness mostly repeats.", "note": "This is one small glass. Its step scatters from glass to glass by 0.6 to 1.2 V, depending on the layer, so only the mean of many is a prediction. A state's shares are as our DFT code divides it among the atoms, and another division would give other shares.", "caution": "Some of these results are doubtful; see the notes after them.", "zero_of_the_shifts": "The blank only adds HfO₂ to HfO₂, which should shift nothing, yet its vacuum step lies 0.26 ± 0.05 V from that of the stack with no layer, for an unknown cause. So the zero of these shifts is unsure by about that much, and those from the blank were mostly more negative than the measured ones. This layer's mean shift is negative from the blank and positive from the stack with no layer, so the calculation doesn't show which way it moves a threshold.", "threshold_shift_of_all_cells_V": {"mean": -0.153, "standard_error": 0.077, "cells": 123, "mean_from_the_stack_with_no_layer": 0.105}, "r2SCAN": {"vacuum_step_hafnia_less_silica_eV": -2.145, "slab_gap_eV": 2.275, "highest_filled_state_shares": {"O": 0.96, "Si": 0.04, "Hf": 0.0, "Mo": 0.0, "Dy": 0.0}, "lowest_empty_state_shares": {"O": 0.39, "Si": 0.0, "Hf": 0.01, "Mo": 0.59, "Dy": 0.01}, "threshold_shift_V": 0.354, "largest_force_left_eV_per_angstrom": 0.063, "dopants": {"Dy": {"effective_coordination_number": 5.06, "oxygen_bond_angstrom": 2.252, "share_of_its_oxygens_on_Si": 0.25, "share_of_its_oxygens_on_Hf": 0.33}, "Mo": {"effective_coordination_number": 3.97, "oxygen_bond_angstrom": 1.802, "share_of_its_oxygens_on_Si": 0.09, "share_of_its_oxygens_on_Hf": 0.35}}, "Si_O_Si_bridges": 46, "oxygens_on_one_Si": 4, "O_O_bonds": 0}, "structure_from_the_learned_potentials": {"cell_angstrom": [10.5, 10.5, 30.0], "elements": "O O Si O Si O Si O O O O Si O Si O O Si O O O O O O Si O O O O Si O O O Si Si Si O O Si O O Si O Si O O Si Si O O Si O Si Si O Si Si O O O O O O O O O O O Si O O Si Si Hf O O Hf O Hf Hf O O O O O O Hf O Hf O O O O O Hf Hf O Hf Hf O O Hf Hf O O Hf Hf Hf O O Hf O Hf O O O O O O Hf Hf O O O Hf O Hf O O O O O O O O O O O O Hf O O O Hf Hf Mo Dy Mo O Mo O O O O O O O O O O O Dy O O O O Mo O O Mo O O O Mo", "tags": "11100011000100101010111111001111011110100100110001010000101110011011010122222211221222221121222212211121121121211122221212121121112111112112112111111111111111111111111111111", "positions_angstrom": [[7.088, 2.922, 10.56], [3.217, 5.823, 9.585], [0.342, 6.356, 10.801], [10.055, 2.446, 8.803], [4.059, 4.326, 5.853], [10.076, 6.903, 7.645], [3.052, 6.827, 10.877], [8.354, 1.516, 12.331], [9.13, 8.247, 5.766], [6.52, 6.773, 7.608], [8.006, 0.011, 5.698], [3.406, 9.962, 10.96], [5.602, 4.932, 5.787], [1.937, 6.441, 5.545], [0.955, 7.3, 9.59], [5.473, 0.71, 6.435], [5.755, 6.455, 10.797], [7.048, 4.171, 7.84], [7.08, 6.806, 11.667], [9.766, 10.467, 7.551], [8.972, 0.393, 10.008], [5.613, 7.724, 9.748], [4.288, 0.371, 9.899], [3.994, 1.75, 9.074], [5.39, 2.498, 8.708], [9.709, 7.184, 11.569], [3.003, 5.303, 5.007], [2.064, 6.485, 7.17], [8.981, 0.199, 11.615], [6.414, 3.119, 13.245], [1.307, 4.198, 8.7], [4.42, 6.504, 11.714], [3.913, 1.186, 6.279], [8.275, 7.811, 11.197], [6.378, 3.663, 9.266], [4.04, 9.817, 12.449], [1.724, 6.306, 11.684], [9.46, 9.825, 6.061], [5.859, 5.044, 9.981], [7.665, 1.368, 7.893], [1.809, 9.397, 5.802], [8.153, 7.915, 9.561], [6.841, 5.403, 6.784], [6.835, 9.361, 7.811], [8.219, 9.286, 11.883], [0.296, 3.514, 9.771], [6.793, 7.977, 8.667], [0.389, 10.054, 5.277], [3.007, 0.001, 5.57], [5.154, 0.132, 13.291], [3.948, 2.685, 5.561], [2.889, 4.436, 8.816], [1.074, 7.456, 8.006], [0.328, 6.162, 5.24], [9.141, 1.09, 8.567], [9.542, 6.713, 6.118], [1.709, 1.867, 13.304], [3.537, 4.511, 7.334], [2.116, 0.417, 11.018], [5.95, 0.879, 12.067], [10.181, 4.909, 10.41], [3.166, 1.264, 7.725], [1.465, 8.93, 7.365], [0.708, 2.621, 11.047], [3.076, 8.432, 10.517], [2.218, 7.992, 5.04], [10.462, 0.222, 12.216], [6.921, 2.175, 12.007], [8.254, 5.712, 6.005], [3.264, 3.078, 9.7], [6.946, 0.243, 6.941], [1.131, 1.318, 11.923], [9.876, 8.848, 24.556], [2.872, 2.351, 22.987], [8.121, 4.755, 24.982], [8.125, 0.941, 23.467], [9.871, 2.353, 22.984], [4.623, 0.941, 23.47], [4.64, 5.145, 19.647], [10.262, 3.695, 18.946], [2.873, 7.599, 22.97], [1.124, 9.993, 24.988], [1.249, 5.335, 17.485], [8.127, 9.997, 24.988], [9.875, 5.072, 23.168], [6.375, 8.85, 24.56], [6.373, 10.326, 23.178], [1.126, 6.186, 23.45], [6.374, 6.473, 19.361], [6.298, 3.98, 19.308], [4.621, 9.996, 24.993], [1.112, 8.988, 21.076], [9.879, 7.599, 22.968], [2.875, 3.604, 24.568], [6.374, 3.608, 24.564], [8.122, 2.311, 24.94], [2.896, 2.64, 20.915], [9.873, 3.605, 24.566], [9.876, 10.326, 23.172], [8.09, 6.495, 21.302], [4.614, 10.473, 19.648], [7.996, 5.216, 19.525], [4.626, 2.309, 24.944], [4.649, 3.735, 21.175], [6.373, 7.859, 20.808], [1.124, 0.94, 23.466], [9.892, 2.495, 20.82], [4.294, 5.369, 17.525], [1.124, 7.55, 24.926], [9.916, 7.75, 20.835], [1.125, 4.749, 24.984], [1.194, 5.164, 19.71], [2.894, 1.23, 19.507], [4.613, 9.0, 21.09], [6.374, 5.072, 23.162], [8.127, 7.557, 24.922], [6.37, 2.352, 22.983], [2.876, 5.069, 23.17], [2.883, 7.866, 20.836], [8.125, 6.19, 23.448], [1.558, 0.215, 17.544], [4.626, 4.753, 24.984], [2.894, 4.022, 19.414], [2.874, 8.848, 24.558], [1.093, 1.214, 21.332], [7.984, 10.495, 19.5], [1.12, 2.306, 24.941], [2.811, 6.545, 19.276], [6.264, 9.222, 19.184], [8.093, 1.204, 21.287], [6.376, 7.602, 22.97], [10.332, 8.941, 18.92], [1.186, 6.466, 21.319], [1.051, 3.721, 21.141], [8.246, 3.722, 20.878], [2.896, 9.23, 19.224], [4.628, 7.556, 24.922], [4.595, 6.472, 21.26], [6.38, 2.607, 20.853], [2.874, 10.324, 23.174], [6.775, 7.084, 16.444], [4.686, 1.22, 21.321], [4.625, 6.188, 23.449], [1.197, 10.491, 19.675], [10.384, 4.191, 17.037], [2.462, 1.804, 15.162], [7.808, 5.816, 15.776], [4.51, 1.427, 14.127], [3.03, 6.437, 16.919], [5.89, 9.745, 14.409], [4.389, 10.395, 17.444], [6.631, 4.408, 15.527], [9.872, 6.258, 19.489], [8.125, 6.367, 14.23], [9.703, 4.768, 15.514], [8.493, 4.809, 17.543], [1.65, 8.017, 17.041], [4.135, 3.24, 15.748], [8.236, 8.974, 20.787], [6.367, 1.222, 19.339], [6.118, 9.248, 16.458], [6.484, 1.658, 15.973], [10.371, 9.64, 15.733], [4.112, 7.97, 16.781], [8.226, 9.693, 17.448], [9.823, 8.79, 17.085], [2.75, 10.046, 15.286], [2.808, 5.918, 15.346], [5.688, 2.819, 15.013], [9.837, 0.988, 19.398], [9.332, 7.201, 16.6], [0.64, 2.732, 16.457], [2.767, 9.544, 16.949]]}, "structure_after_r2SCAN": {"cell_angstrom": [10.5, 10.5, 30.0], "elements": "O O Si O Si O Si O O O O Si O Si O O Si O O O O O O Si O O O O Si O O O Si Si Si O O Si O O Si O Si O O Si Si O O Si O Si Si O Si Si O O O O O O O O O O O Si O O Si Si Hf O O Hf O Hf Hf O O O O O O Hf O Hf O O O O O Hf Hf O Hf Hf O O Hf Hf O O Hf Hf Hf O O Hf O Hf O O O O O O Hf Hf O O O Hf O Hf O O O O O O O O O O O O Hf O O O Hf Hf Mo Dy Mo O Mo O O O O O O O O O O O Dy O O O O Mo O O Mo O O O Mo", "tags": "11100011000100101010111111001111011110100100110001010000101110011011010122222211221222221121222212211121121121211122221212121121112111112112112111111111111111111111111111111", "positions_angstrom": [[7.35, 2.999, 10.411], [3.233, 5.822, 9.591], [0.359, 6.352, 10.791], [10.055, 2.446, 8.803], [4.059, 4.326, 5.853], [10.076, 6.903, 7.645], [3.067, 6.809, 10.898], [8.394, 1.524, 12.32], [9.13, 8.247, 5.766], [6.52, 6.773, 7.608], [8.006, 0.011, 5.698], [3.436, 9.983, 10.971], [5.602, 4.932, 5.787], [1.937, 6.441, 5.545], [0.988, 7.294, 9.591], [5.473, 0.71, 6.435], [5.762, 6.434, 10.789], [7.048, 4.171, 7.84], [7.096, 6.79, 11.643], [9.766, 10.467, 7.551], [8.974, 0.385, 10.004], [5.61, 7.706, 9.748], [4.277, 0.336, 9.85], [4.0, 1.743, 9.073], [5.422, 2.474, 8.784], [9.732, 7.204, 11.537], [3.003, 5.303, 5.007], [2.064, 6.485, 7.17], [9.002, 0.19, 11.604], [6.589, 3.375, 12.994], [1.315, 4.203, 8.709], [4.438, 6.469, 11.725], [3.913, 1.186, 6.279], [8.286, 7.813, 11.19], [6.414, 3.671, 9.245], [4.162, 9.985, 12.424], [1.732, 6.273, 11.685], [9.46, 9.825, 6.061], [5.853, 5.005, 10.008], [7.665, 1.368, 7.893], [1.809, 9.397, 5.802], [8.151, 7.925, 9.56], [6.841, 5.403, 6.784], [6.835, 9.361, 7.811], [8.222, 9.288, 11.885], [0.292, 3.516, 9.765], [6.793, 7.977, 8.667], [0.389, 10.054, 5.277], [3.007, 0.001, 5.57], [5.258, 0.429, 13.148], [3.948, 2.685, 5.561], [2.898, 4.435, 8.817], [1.074, 7.456, 8.006], [0.328, 6.162, 5.24], [9.141, 1.09, 8.567], [9.542, 6.713, 6.118], [1.721, 1.919, 13.283], [3.537, 4.511, 7.334], [2.144, 0.432, 11.039], [5.966, 1.136, 11.85], [10.184, 4.912, 10.411], [3.166, 1.264, 7.725], [1.465, 8.93, 7.365], [0.7, 2.619, 11.039], [3.094, 8.432, 10.631], [2.218, 7.992, 5.04], [10.484, 0.214, 12.204], [7.073, 2.306, 11.849], [8.254, 5.712, 6.005], [3.271, 3.073, 9.695], [6.946, 0.243, 6.941], [1.14, 1.328, 11.922], [10.253, 9.424, 24.192], [3.249, 2.926, 22.623], [8.498, 5.33, 24.619], [8.502, 1.516, 23.104], [10.247, 2.929, 22.62], [5.0, 1.516, 23.107], [5.006, 5.683, 19.295], [10.588, 4.267, 18.627], [3.25, 8.174, 22.607], [1.501, 10.568, 24.624], [1.603, 5.834, 17.123], [8.504, 10.573, 24.625], [10.251, 5.647, 22.804], [6.752, 9.425, 24.196], [6.75, 10.901, 22.815], [1.503, 6.762, 23.087], [6.739, 7.019, 19.01], [6.674, 4.527, 18.961], [4.998, 10.572, 24.63], [1.48, 9.56, 20.725], [10.256, 8.175, 22.604], [3.252, 4.18, 24.205], [6.75, 4.183, 24.2], [8.499, 2.887, 24.576], [3.263, 3.187, 20.553], [10.249, 4.181, 24.202], [10.252, 10.901, 22.808], [8.464, 7.059, 20.938], [4.989, 11.025, 19.281], [8.364, 5.764, 19.197], [5.002, 2.885, 24.58], [5.02, 4.29, 20.811], [6.742, 8.413, 20.443], [1.501, 1.515, 23.102], [10.26, 3.056, 20.466], [4.595, 5.81, 17.163], [1.501, 8.126, 24.563], [10.29, 8.323, 20.466], [1.501, 5.324, 24.62], [1.555, 5.713, 19.363], [3.269, 1.774, 19.142], [4.987, 9.56, 20.72], [6.751, 5.648, 22.799], [8.504, 8.132, 24.558], [6.746, 2.927, 22.62], [3.253, 5.645, 22.806], [3.25, 8.418, 20.479], [8.502, 6.765, 23.085], [1.935, 0.758, 17.159], [5.002, 5.329, 24.621], [3.248, 4.562, 19.068], [3.251, 9.423, 24.195], [1.47, 1.778, 20.958], [8.382, 11.033, 19.119], [1.497, 2.882, 24.577], [3.178, 7.076, 18.929], [6.635, 9.756, 18.804], [8.476, 1.76, 20.92], [6.753, 8.178, 22.606], [10.671, 9.506, 18.586], [1.551, 7.033, 20.953], [1.414, 4.288, 20.799], [8.611, 4.281, 20.548], [3.248, 9.768, 18.884], [5.004, 8.131, 24.558], [4.965, 7.033, 20.899], [6.757, 3.148, 20.487], [3.251, 10.899, 22.811], [7.085, 7.499, 16.191], [5.059, 1.783, 20.954], [5.001, 6.764, 23.085], [1.56, 11.048, 19.303], [10.679, 4.729, 16.705], [2.664, 2.139, 15.04], [8.057, 6.233, 15.449], [4.67, 1.768, 13.953], [3.347, 6.909, 16.589], [6.126, 10.133, 14.236], [4.744, 10.895, 17.114], [6.869, 4.851, 15.188], [10.239, 6.828, 19.116], [8.351, 6.844, 13.925], [9.987, 5.301, 15.183], [8.808, 5.298, 17.215], [1.947, 8.502, 16.763], [4.293, 3.705, 15.417], [8.598, 9.533, 20.428], [6.756, 1.755, 18.98], [6.482, 9.677, 16.259], [6.685, 2.129, 15.728], [10.72, 10.123, 15.342], [4.451, 8.431, 16.562], [8.622, 10.218, 17.102], [10.218, 9.283, 16.713], [3.112, 10.387, 14.994], [3.15, 6.504, 14.981], [5.865, 3.244, 14.745], [10.213, 1.56, 19.028], [9.631, 7.733, 16.228], [0.857, 3.235, 16.156], [3.135, 9.982, 16.665]]}, "notes_on_the_results": {"known_limit": "Where our DFT code holds a lanthanide's 4f shell in the core, it uses pslibrary's PAW files with an added f projector. That projector was set by agreement with VASP, so a repeat in VASP isn't wholly independent. "}, "run_times": ["melt and quench of 2 cells with the learned potential PET-MAD, 64 runs (173 atoms): 3,286 to 8,444 s each on 4 vCPUs (AMD EPYC, Intel Xeon).", "r²SCAN relaxation in our DFT code, 126 runs (173 atoms): 131 to 970 s each on 16 vCPUs (AMD EPYC, Intel Xeon).", "HSE06 single point in our DFT code, 4 runs (173 atoms): 811 to 1,374 s each on 16 vCPUs (AMD EPYC, Intel Xeon)."]}